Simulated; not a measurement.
{"formula": "Sr3Pt2Sb3", "space_group": "Cmcm", "property": "Mössbauer parameters", "of": {"nucleus": "121Sb"}, "method": {"name": "r²SCAN+rVV10", "program": "dft", "known_error": "In our tests its isomer shifts missed 16 measured ones by 0.5 mm/s on average, and its quadrupole couplings missed 83 measured ones of various elements, three of them Sb's, by 10% in the median."}, "notes": ["The parameters are for atoms at rest. Velocities are for the γ ray of 37.13 keV. The coupling is eQVzz, for the ground level's tabulated quadrupole moment Q of −543 mb (Stone, IAEA, INDC(NDS)-0833, 2021). A site's number counts its element's sites in the structure's order.", "The isomer shift is against InSb, from the density at the nucleus by a straight line that is fitted to the measured shifts of 16 sites. In our tests that line put InSb itself at +0.47 mm/s, and not at zero. How well it ranks similar crystals hasn't been tested.", "Spin–orbit coupling is left out, which can move the gradients at and beside Pt and Sb. In our tests it moved some heavy elements' by next to nothing, and Bi's in Bi₂Se₃ by over half.", "Where the asymmetry is near 1, the signs and Vzz's axis say little."], "values": {"sites": {"Sb1": {"isomer_shift_mm_per_s": 1.47, "quadrupole_coupling_mm_per_s": -6.97, "Vzz_1e21_V_per_m2": 15.9, "asymmetry": 0.89, "Vzz_axis": "along c"}, "Sb2": {"isomer_shift_mm_per_s": 0.41, "quadrupole_coupling_mm_per_s": -11.45, "Vzz_1e21_V_per_m2": 26.1, "asymmetry": 0.34, "Vzz_axis": "along b"}}, "mean_isomer_shift_mm_per_s": 0.77}, "structure": {"cell": {"a": 4.702, "b": 11.443, "c": 15.728}, "sites": [["Sr", "4c", 0, 0.1287, 0.25], ["Sr", "8f", 0, 0.4132, 0.1104], ["Pt", "8f", 0, 0.3022, 0.6], ["Sb", "4c", 0, 0.8268, 0.25], ["Sb", "8f", 0, 0.1314, 0.0332]], "relaxed_in": "r²SCAN+rVV10", "starting_structure": "a calculated one from the Alexandria database"}, "ground_state": {"method": "r²SCAN+rVV10", "program": "dft", "energy_above_hull_meV_per_atom": 30, "magnetic_order": "none"}, "notes_on_the_results": {"notes": ["By Löwdin's projections, Sb1's valence shell holds 1.44 s and 3.79 p electrons, of which the p orbital along the axis of Vzz holds 1.17 electrons, and the two across it 1.31 each on average; Sb2's valence shell holds 1.53 s and 3.47 p electrons, of which the p orbital along the axis of Vzz holds 0.99 electrons, and the two across it 1.24 each on average. These counts move charge from anions to cations, so they compare only between sites with like neighbours, and to about 0.03 electron. In our tests such counts followed large changes of a gradient, but not always those of about 10%. In a few test crystals an s electron was worth about −19 mm/s of shift, and a p electron +1."]}, "run_times": {"this_property": ["r²SCAN+rVV10 single point with electric field gradients, 2 runs (16 atoms): 28 s (288 k-points) and 40 s (480 k-points) on 16 vCPUs (Intel Xeon).", "r²SCAN+rVV10 single point (16 atoms, 288 k-points): 29 s on 16 vCPUs (AMD EPYC).", "Together these used 26 vCPU-minutes."]}}